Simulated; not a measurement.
{"formula": "Ba2CuFe2F14", "space_group": "C2/c", "property": "band gap", "method": {"name": "HSE06, without phonons or spin–orbit coupling", "program": "dft", "known_error": "In our tests on 44 magnetic insulators of 3d metals, HSE06 missed the measured gap, mostly an edge of absorption, by 0.7 eV on average, and was usually too wide."}, "notes": ["The least direct gap is taken within one spin.", "HSE06's band edges were sought on its k-mesh, at points where the ground state's bands lie at or near their edges, and where its own levels pointed to a narrower gap. So a place that symmetry doesn't fix is usually taken from those bands, and is only rough.", "HSE06 can hold up moments and open a false gap in a compound that is really a metal, as many with one d electron or a mixed valence are.", "Coordinates of k are in the reciprocal axes of the conventional cell.", "The remaining notes are on the crystal's structure and ground state.", "r²SCAN+U can choose the wrong magnetic order, or give one to a crystal that really has none."], "caution": "The crystal's structure or ground state is in some doubt; see the notes after the results.", "values": {"band_gap_eV": 0.13, "gap_type": "indirect, but nearly direct", "valence_top_at": "near k = (0.18, 0.3, 0.01)", "conduction_bottom_at": "zone-boundary point k = (0.5, 0.5, −0.5)", "least_direct_gap_eV": 0.14, "least_direct_gap_at": "near k = (0.35, 0.4, −0.13)", "sizes_of_the_largest_moments_within_atomic_spheres_μB": {"Fe": 3.66, "Cu": 1.24, "F": 0.14}}, "structure": {"cell": {"a": 13.963, "b": 5.136, "c": 15.174, "beta": 93.85}, "sites": [["Ba", "8f", 0.181, 0.4916, 0.1245], ["Cu", "4a", 0, 0, 0], ["Fe", "8f", 0.1175, 0.5061, 0.3749], ["F", "8f", -0.0052, 0.4662, 0.833], ["F", "8f", 0.0771, 0.0396, 0.1037], ["F", "8f", 0.0693, 0.3105, 0.4795], ["F", "8f", 0.1446, 0.2126, 0.315], ["F", "8f", 0.1, 0.1907, 0.9443], ["F", "8f", 0.1814, 0.2998, 0.7884], ["F", "8f", 0.2352, 0.4818, 0.4414]], "relaxed_in": "r²SCAN+U (U = 2.5 eV on Fe)", "starting_structure": "a calculated one from the Materials Project"}, "ground_state": {"method": "r²SCAN+U", "program": "dft", "energy_above_hull_meV_per_atom": 45, "band_gap_eV": 0.06, "magnetic_order": "ferrimagnetic", "kind_of_order_is_decided_in_this_method": false}, "notes_on_the_results": {"notes": ["Both edges belong to the majority spin.", "The remaining notes are on the crystal's structure and ground state.", "The crystal's relaxation moved far from the starting structure.", "The magnetic order is undecided, since the lowest states are too close to rank with confidence."]}, "run_times": {"this_property": ["HSE06 single point with band energies, 4 runs (38 atoms, 15 k-points, spin-polarised): from 70 s (bands at 7 k-points) to 1.7 min (bands at 15 k-points) on 32 vCPUs (AMD EPYC), summing to 5.3 min.", "PBEsol+U single point, 6 runs (38 atoms, 9 k-points, spin-polarised): 18 to 40 s each on 4 vCPUs, summing to 2.9 min.", "PBEsol+U search for the lowest filling of the orbitals (38 atoms, 9 k-points, spin-polarised, light settings): 6.7 min on 4 vCPUs (Intel Xeon).", "Together these used 3.5 vCPU-hours."]}}